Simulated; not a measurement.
{"formula": "CaBiSe2F", "space_group": "P4/nmm", "property": "lattice thermal conductivity", "of": {"temperature_K": 300}, "method": {"name": "the phonons' Boltzmann equation with three-phonon, four-phonon and isotope scattering, and wave-like tunnelling between branches, on forces from r²SCAN+rVV10", "program": "The DFT code, phono3py 4.13 and FourPhonon 1.3, with our own scripts for the force constants", "known_error": "In our test of r²SCAN+rVV10 near 300 K on 14 crystals of layers or chains, and none of molecules, it was typically a factor of 1.4 from the measured value, and mostly too high."}, "notes": ["The crystal is taken as perfectly ordered, and any mixing of its elements on one kind of site, as in a solid solution, would usually lower the conductivity, and greatly if their masses differ widely.", "The conductivity is a mean over directions, for the perfect lattice as it is at 0 K, whether or not that survives to this temperature.", "The force constants were fitted to the forces in 82 randomly displaced supercells, with Born charges found by perturbation theory with r²SCAN.", "Across weak bonds the value is the least sure: in three layered crystals, other random supercells moved it by 11 to 24%, and the ratio of the best direction to the worst by up to 37%.", "The strongest bonds set the cubic forces' share, which says little of a loosely held atom.", "The carriers' medians are weighted by the heat that each mode carries, and that of the free path needn't be the product of the other two. These medians follow whichever modes still carry the heat, so more scattering can raise them.", "The carriers' speed along a direction is only its part that way, and the figures that name no direction are of the mean.", "Branches are counted from the lowest at each wavevector.", "The phonons' mesh has 1,125 wavevectors, and a listed mode's share of the heat is that of all its equivalent wavevectors together. The modes nearest Γ also stand for the longer waves that the mesh misses, so their shares, and those of the lowest frequencies, depend on the mesh.", "Tunnelling between branches is in the conductivity, and is left out of the shares of the heat and of the medians.", "An element's sites are numbered in the order in which the structure lists them.", "Wavevectors q are in the reciprocal axes of the conventional cell.", "The vibrations are calculated without spin–orbit coupling, which can shift them with such heavy atoms.", "The remaining notes are on the crystal's structure and ground state.", "The ground state's two gaps alone don't show whether spin–orbit coupling has inverted the bands.", "Without spin–orbit coupling, the gap in r²SCAN+rVV10 of a compound of Pb, Bi or Po can be far wider than the real one, as it is in PbTe and Bi₂Te₃.", "With spin–orbit coupling a gap in r²SCAN+rVV10 is usually too narrow, unless the bands are inverted, so it needn't be nearer the real one than the gap without."], "structure": {"origin_choice": 2, "cell": {"a": 4.04, "c": 14.39}, "sites": [["Ca", "2c", 0.25, 0.25, 0.0877], ["Bi", "2c", 0.25, 0.25, 0.64], ["Se", "2c", 0.25, 0.25, 0.398], ["Se", "2c", 0.25, 0.25, 0.8228], ["F", "2a", 0.75, 0.25, 0]], "relaxed_in": "r²SCAN+rVV10", "starting_structure": "a calculated one from the Alexandria database"}, "values": {"conductivity_W_per_m_K": 2.5, "conductivity_by_axis_W_per_m_K": {"a": 3.5, "b": 3.5, "c": 0.72}, "isotopically_pure_conductivity_W_per_m_K": 2.6, "conductivity_in_100_nm_grains_W_per_m_K": 2.1, "conductivity_by_axis_within_one_100_nm_grain_W_per_m_K": {"a": 3.0, "b": 3.0, "c": 0.54}, "frequency_below_which_heat_is_carried_in_100_nm_grains_cm-1": {"50%": 63, "90%": 153}, "percent_of_heat_by_the_lowest_three_branches_in_100_nm_grains": 31, "lattice_thermal_diffusivity_mm2_per_s": 1.5, "isochoric_heat_capacity_MJ_per_m3_K": 1.67, "heat_carriers": {"median_free_path_nm": 9.6, "median_speed_km_per_s": 1.9, "median_lifetime_ps": 5.3, "percent_of_heat_capacity_that_carries_half_the_heat": 4.4}, "heat_carriers_along_the_best_direction": {"median_speed_km_per_s": 1.6, "median_lifetime_ps": 4.7, "percent_of_heat_capacity_that_carries_half_the_heat": 3.0}, "heat_carriers_along_the_worst_direction": {"median_speed_km_per_s": 1.3, "median_lifetime_ps": 13, "percent_of_heat_capacity_that_carries_half_the_heat": 0.29}, "frequency_below_which_heat_is_carried_cm-1": {"50%": 54, "90%": 146}, "percent_of_heat_by_frequency_cm-1": {"0 to 25": 17, "25 to 50": 29, "50 to 75": 17, "75 to 100": 10, "100 to 125": 9, "125 to 150": 9, "150 to 175": 3, "175 to 200": 1, "200 to 225": 1, "over 225": 4}, "percent_of_heat_by_branch": {"1": 15, "2": 11, "3": 11, "4": 7, "5": 7, "6": 5, "7 to 30": 44}, "modes_that_carry_the_most_heat": [{"branch": 3, "at": "q = (1/15, 0, 1/5)", "equivalent_wavevectors": 8, "frequency_cm-1": 26, "speed_km_per_s": 3.9, "lifetime_ps": 21, "percent_of_heat": 2.8}, {"branch": 3, "at": "q = (1/15, 0, 0)", "equivalent_wavevectors": 4, "frequency_cm-1": 23, "speed_km_per_s": 4.1, "lifetime_ps": 28, "percent_of_heat": 2.5}, {"branch": 1, "at": "q = (1/15, 0, 0)", "equivalent_wavevectors": 4, "frequency_cm-1": 4, "speed_km_per_s": 2.2, "lifetime_ps": 69, "percent_of_heat": 1.8}, {"branch": 1, "at": "q = (1/15, 0, 1/5)", "equivalent_wavevectors": 8, "frequency_cm-1": 10, "speed_km_per_s": 2.2, "lifetime_ps": 41, "percent_of_heat": 1.7}, {"branch": 1, "at": "q = (1/15, 1/15, 1/5)", "equivalent_wavevectors": 8, "frequency_cm-1": 14, "speed_km_per_s": 2.4, "lifetime_ps": 25, "percent_of_heat": 1.1}, {"branch": 2, "at": "q = (1/15, 0, 1/5)", "equivalent_wavevectors": 8, "frequency_cm-1": 17, "speed_km_per_s": 2.5, "lifetime_ps": 18, "percent_of_heat": 1.0}, {"branch": 2, "at": "q = (2/15, 1/15, 1/5)", "equivalent_wavevectors": 16, "frequency_cm-1": 28, "speed_km_per_s": 2.4, "lifetime_ps": 12, "percent_of_heat": 0.9}, {"branch": 1, "at": "q = (2/15, 1/15, 1/5)", "equivalent_wavevectors": 16, "frequency_cm-1": 22, "speed_km_per_s": 2.1, "lifetime_ps": 14, "percent_of_heat": 0.8}], "heat_capacity_weighted_anharmonic_linewidth_percent_of_frequency": 3.5, "cubic_forces_at_classical_thermal_displacements_percent_of_harmonic": 21, "four_phonon_percent_of_heat_carrying_phonons_scattering": 8, "tunnelling_percent_of_conductivity": 7}, "ground_state": {"method": "r²SCAN+rVV10", "program": "dft", "energy_above_hull_meV_per_atom": 48, "magnetic_order": "none"}, "notes_on_the_results": {"notes": ["The conductivity would be 10% higher without four-phonon scattering, and 6% lower in the relaxation-time approximation.", "Our own correction for the longest sound waves, which phono3py's mesh samples poorly, gives 6% of the conductivity.", "The grains' walls are taken to scatter every phonon. The conductivity in grains includes 0.18 W/(m K) of tunnelling, which was calculated again with the walls' scattering added to the modes' widths. The values by axis within one grain include tunnelling.", "Tunnelling isn't calculated again for the mean values without four-phonon scattering and with one isotope of each element, but is held at 0.18 W/(m K).", "By the fitted force constants, the lowest optical mode at Γ is 28 cm⁻¹, moving the atoms mostly perpendicular to c, with 78% of its kinetic energy on Bi and 22% on Se (19% on Se1); and the lowest mode of the waves that double the cell, at Z, is 14 cm⁻¹, moving the atoms mostly perpendicular to c, with 64% of its kinetic energy on Bi and 36% on Se (34% on Se1). Under 40 cm⁻¹ the fit can be off by tens of cm⁻¹, and can hide a weak instability. A mode can be low because its atoms are heavy, so these shares needn't show which atom is held most loosely.", "A separate calculation of its harmonic spectrum, by frozen waves, found no imaginary mode at its own wavevectors."]}, "run_times": {"this_property": ["Drawing of randomly displaced supercells: 1 s on 4 vCPUs (Intel Xeon).", "r²SCAN+rVV10 single point, 86 runs: from 9 s (50 atoms, 2×2×2 k-mesh) to 2.0 min (50 atoms, 18 k-points) on 16 vCPUs, summing to 44 min.", "r²SCAN DFPT permittivity and Born charges with their ground state (10 atoms, 128 k-points, 432-point k-mesh for the density and further k-points of its own for the field's response): 26 s on 16 vCPUs (AMD EPYC).", "phono3py and FourPhonon, phonon Boltzmann transport with three-phonon scattering and randomly sampled four-phonon processes, after a fit of force constants to given forces (10 atoms, 1,125 three-phonon q-points): 3.6 min on 16 vCPUs (AMD EPYC).", "Together these used 13 vCPU-hours."]}}